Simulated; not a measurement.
{"formula": "CsTlVCl6", "space_group": "C2", "property": "magnetic ordering temperature, exchange couplings and magnons", "method": {"name": "r²SCAN+U+rVV10 (U = 1 eV on V) fit to collinear orders' energies, with a classical Monte Carlo", "program": "The DFT code and UppASD 6.0.2", "known_error": "On oxides and fluorides with a U it was mostly too low, and came within a quarter of the measured ordering temperature for 7 of 9 in our first test but only 1 of 11 in a second, where it gave 0.1 to 2 times the measured one, and it was far too high for a ferromagnetic iodide."}, "notes": ["These values belong to the calculated collinear order, which may well not be the real one, and another order would have others.", "The couplings are from the energies of collinear orders, with the relaxed crystal held. 14 runs were made, in cells of up to 36 atoms. The k-meshes have 18 to 45 points.", "The model leaves out anisotropy, which can hold a collinear order against a small gain.", "The Curie–Weiss temperature is much rougher than an ordering temperature, and can have the wrong sign where couplings compete.", "A coupling's neighbours are the number of such pairs that an atom of its first site has, on average.", "With the same couplings, quantum spins S would have mean-field and Curie–Weiss temperatures (S + 1)/S times as large as these classical ones.", "With a U the couplings and magnons may still be too strong. Classical spins order too low, which can hide that in the temperature.", "The values leave out spin–orbit coupling.", "The remaining notes are on the crystal's structure and ground state.", "In our tests on five chlorides and bromides, the gap in r²SCAN with a U was up to 1.5 eV too narrow.", "r²SCAN+U+rVV10 can choose the wrong magnetic order, or give one to a crystal that really has none.", "A U can give moments to a compound with one d electron that really has none, as it does the metal SrVO₃, and VO₂, whose ions really pair.", "With a U, an order of the d orbitals can distort a crystal far more than it really does."], "caution": "Some of these results are doubtful; see the notes after them.", "values": {"curie_temperature_K": null, "mean_field_temperature_K": null, "curie_weiss_temperature_K": 6.1, "model_keeps_the_order": false, "magnon_bandwidth_meV": null, "mean_spins_with_what_they_induce_μB": {"V": 1.0}, "chief_couplings": [{"pair": "V–V", "distance_Å": 6.6, "neighbours": 4, "J_meV": 0.25}, {"pair": "V–V", "distance_Å": 6.82, "neighbours": 2, "J_meV": -0.03}, {"pair": "V–V", "distance_Å": 8.03, "neighbours": 2, "J_meV": 0.32}]}, "structure": {"cell": {"a": 8.026, "b": 10.474, "c": 6.823, "beta": 95.42}, "sites": [["Cs", "2a", 0, 0, 0], ["Tl", "2b", 0, 0.7393, 0.5], ["V", "2b", 0, 0.3367, 0.5], ["Cl", "4c", 0.1565, 0.4943, 0.6692], ["Cl", "4c", 0.1655, 0.1869, 0.6712], ["Cl", "4c", 0.1799, 0.3338, 0.2471]], "relaxed_in": "r²SCAN+U+rVV10 (U = 1 eV on V)", "starting_structure": "a calculated one from the Alexandria database"}, "ground_state": {"method": "r²SCAN+U+rVV10", "program": "dft", "energy_above_hull_meV_per_atom": 114, "magnetic_order": "ferromagnetic", "kind_of_order_is_decided_in_this_method": false}, "notes_on_the_results": {"notes": ["They are fitted to E = −Σ J e·e over pairs of unit vectors, so a positive J favours parallel spins. There are 4 couplings, out to 9.2 Å, which take in those of longer bonds. Of the couplings, 1 is too small to tell from none, and taken as none. The fit misses the energies by 0.03 meV per spin, where those energies span 1.2 meV per spin. So large a misfit could hide weak couplings that matter, so the results are rough.", "All of one atom's couplings add up to: V +1.58 meV.", "Cooled in UppASD, the model ends in another collinear order, 0.07 meV per spin below this order. That gain is 7.8% of the cooled state's energy. In that state the V–V pairs at 6.82 Å that are parallel in this order have a mean cosine of −1.00.", "In a classical Monte Carlo (UppASD) the cooled state orders at 4.2 K, against 6.6 K in mean field. Since that state isn't the collinear order that was calculated, neither of its temperatures is given as a value.", "The remaining notes are on the crystal's structure and ground state.", "The crystal's relaxation moved far from the starting structure.", "The crystal's relaxation began in space group P312 with 9 atoms in the primitive cell, and didn't keep that symmetry.", "The magnetic order is undecided, since the lowest states are too close to rank with confidence."]}, "run_times": {"this_property": ["r²SCAN+U+rVV10 single point, 14 runs (spin-polarised): from 10 s (18 atoms, 36 k-points) to 72 s (36 atoms, 24 k-points) on 16 vCPUs, summing to 8.4 min.", "UppASD, classical Heisenberg Monte Carlo temperature scan with the model's ground state (1 spin and 4 couplings per cell, supercells of some thousands of spins): 36 s on 16 vCPUs (AMD EPYC).", "Together these used 2.4 vCPU-hours."]}}